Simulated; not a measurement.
{"formula": "VPd8In2", "space_group": "C2/m", "property": "Bader charges", "method": {"name": "r²SCAN, with Bader's analysis of the density", "program": "our DFT code", "known_error": "In our tests on over 100 crystals, our DFT code's and VASP's mean charges of an element differed by 0.01 e in the median, and by about 0.3 e at most, in perchlorates, where our DFT code's match a calculation with all the electrons."}, "notes": ["Sites are numbered by element in the order of the structure's list, and are given only where an element's atoms differ by 0.05 e or more.", "A Bader charge is not an oxidation state: in a salt it's usually smaller, and in an alloy it also counts how the atoms share the space.", "Our own script averages the atoms' charges, and gives any maximum of the density on a bond between two like atoms of a non-metal or metalloid to those atoms.", "Electrons between the atoms, as in an electride, count as an atom's unless the density has a maximum there.", "The remaining notes are on the crystal's structure and ground state.", "r²SCAN can give a metal moments that are too large, or that the real one lacks, and can choose the wrong order."], "structure": {"cell": {"a": 14.112, "b": 4.059, "c": 6.317, "beta": 107.39}, "sites": [["V", "2a", 0, 0, 0], ["Pd", "4i", 0.0933, 0, 0.4458], ["Pd", "4i", 0.1748, 0, 0.9124], ["Pd", "4i", 0.3631, 0, 0.8207], ["Pd", "4i", 0.4613, 0, 0.2706], ["In", "4i", 0.2809, 0, 0.3449]], "relaxed_in": "r²SCAN", "starting_structure": "a calculated one from the Alexandria database"}, "values": {"mean_charges_e": {"V": 1.27, "Pd": -0.35, "In": 0.76}, "charges_of_unlike_sites_e": {"Pd1": -0.36, "Pd2": -0.35, "Pd3": -0.4, "Pd4": -0.29}, "mean_basin_volumes_Å3": {"V": 10.5, "Pd": 16.5, "In": 14.9}}, "ground_state": {"method": "r²SCAN", "program": "our DFT code", "energy_above_hull_meV_per_atom": 67, "magnetic_order": "antiferromagnetic"}, "run_times": {"this_property": ["Our DFT code, r²SCAN single point with Bader charges (22 atoms, 294 k-points, spin-polarised): 6.0 min on 16 vCPUs (Intel Xeon)."]}}